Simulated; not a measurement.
{"formula": "ZnInGaO4", "space_group": "R3m", "property": "a dopant's or impurity's charge states, levels and formation energy", "of": {"defect": "Ca on Ga's site"}, "series": ["Guests on Ga's site in ZnInGaO4 (R3m)", "Ca on Ga's site in different crystals"], "results": {"r²SCAN": {"method": {"name": "r²SCAN supercell at one k-point, searched from several starting structures in PBEsol, corrected for its size, and set against HSE06's band edges, with the energies of the states that are stable or nearly so from a larger supercell of 175 atoms", "program": "VASP 6.6.1 for the supercells and the alignment of the band edges, and our DFT code for the host's permittivities, gap in HSE06 and competing phases, with our own scripts for the search, the relaxations and the size correction", "known_error": "As it's run here, 23 levels of single acceptors were 0.20 eV from measured ones on average, or 48% of their mean depth, and mostly too deep. It gave no value for 1 more, which may be the harder ones. The tests of the method as it's run here weren't blind: the calculation, and our rules for which values count, were refined after results on those cases had been seen, though nothing was fitted to them. With earlier builds and no larger supercell, a blind test missed our pass mark on 15 acceptors, whose depths were 0.20 eV from measured ones on average (75% of the mean depth), and mostly too large. Localised holes have come out as much as 0.8 eV too deep, which for Zn in Ga₂O₃ was 108% of the measured depth. Formation energies were checked only for 8 interstitial 3d metals in Si, and were 0.43 eV (16%) from measured ones on average, and mostly too low.", "formation_energies": "They are VASP's, all lowered by 0.11 eV, which is our DFT code's difference from it on single points at a charge of −1, each with its own elements. That is because VASP's PAW files here are lighter."}, "values": {"host_band_gap_in_HSE06_eV": 3.03, "stable_charges": [0, -1], "further_charges_may_be_stable": true, "transition_levels": [{"charges": "0/-1", "rests_on": "the carrier's orbital in the distorted cell without it, which avoids self-interaction", "above_valence_band_eV": 0.86, "below_conduction_band_eV": 2.16, "kind": "hole localised at the defect"}], "formation_energy_with_fermi_level_at_valence_band_top_eV": {"+1": 2.46, "0": 2.32, "-1": 3.19}, "formation_energy_with_fermi_level_in_mid_gap_eV": 1.67, "growth_for_these_energies": {"favours_the_defect": "most", "chemical_potentials_from_elements_at_0_K_eV": {"Ca": -5.47, "Ga": -3.76}, "in_equilibrium_with": ["the phases into which the crystal would decompose, in its place", "O₂ gas at 1000 K and 1 bar", "solid ZnO from the Materials Project", "solid In₂O₃ from the Materials Project", "solid ZnGa₂O₄ from the Materials Project", "solid CaIn₂O₄ (structure by analogy)"]}, "unpaired_electrons": {"0": 1, "-1": 0}, "capture_of_a_carrier": {"charge_before": 0, "captures": "electron", "zero_phonon_line_eV": 2.16, "relaxation_energy_eV": 0.82, "mean_phonon_energy_meV": 49, "huang_rhys_factor": 16.7, "classical_barrier_to_nonradiative_capture_eV": 0.56, "emission_peak_if_radiative_eV": 1.35, "emission_width_at_300_K_eV": 0.55}}, "bader_charges": {"method": "Bader's partition of r²SCAN's density in our DFT code, on VASP's structures and spins, in units of e. They are usually much smaller than formal charges.", "by_the_cell's_charge": {"−1": {"guest": 1.54, "atom_that_it_replaces": 1.99, "nearest_neighbours": [{"element": "O", "count": 5, "mean_charge": -1.36, "in_the_perfect_crystal": -1.33}]}}}, "second_code": {"method": "Our DFT code repeated the stable states in r²SCAN as single points on VASP's structures and spins, with its own PAW files and its own energies of the elements. It then searched each for a lower electronic state, with the spin free and the atoms held. The structures, the band edges, any change in a larger supercell and any hydrogen-like estimate are taken from the first calculation, so those aren't checked. For a localised carrier only the closed shell at its structure was repeated, since its energy is taken from that.", "levels_above_valence_band": {"(0/−1)": {"VASP_eV": 0.86, "dft_eV": 0.85, "difference_as_percent_of_the_gap": -0.5}}, "formation_energy_from_the_elements_in_mid_gap": {"VASP_eV": 0.07, "dft_eV": -0.04}, "search_by_charge": {"−1": "It found no state more than 0.05 eV lower."}}}, "HSE06": {"method": {"name": "HSE06 supercell at one k-point, with the atoms relaxed from where r²SCAN left them after a search in PBEsol, and corrected for its size, with r²SCAN's changes of energy in a larger supercell of 175 atoms", "program": "Our DFT code, after the semilocal runs in VASP 6.6.1, with our own scripts for the search, the relaxations and the size correction", "known_error": "As it's run here, 22 levels of single acceptors were 0.12 eV from measured ones on average, or 29% of their mean depth. It gave no value for 2 more, which may be the harder ones. The tests of the method as it's run here weren't blind: the calculation, and our rules for which values count, were refined after results on those cases had been seen, though nothing was fitted to them. It usually binds a localised hole less deeply than the study in r²SCAN does."}, "values": {"host_band_gap_eV": 3.06, "stable_charges": [1, 0, -1], "further_charges_may_be_stable": true, "transition_levels": [{"charges": "+1/0", "above_valence_band_eV": 0.34, "below_conduction_band_eV": 2.72}, {"charges": "0/-1", "above_valence_band_eV": 0.6, "below_conduction_band_eV": 2.46}]}}, "DD-RSH-CAM": {"method": {"name": "DD-RSH-CAM supercell at one k-point, with the atoms relaxed from where r²SCAN left them after a search in PBEsol, and from its own state with a further hole, and corrected for its size, with r²SCAN's changes of energy in a larger supercell of 175 atoms", "program": "Our DFT code, after the semilocal runs in VASP 6.6.1, with our own scripts for the search, the relaxations and the size correction", "known_error": "As it's run here, 20 levels of single acceptors were 0.53 eV from measured ones on average, or 122% of their mean depth, and mostly too deep. We count that as a miss. It gave no value for 4 more, which may be the harder ones. The tests of the method as it's run here weren't blind: the calculation, and our rules for which values count, were refined after results on those cases had been seen, though nothing was fitted to them. Localised holes have come out over 1 eV too deep, which for Li in MgO is over 150% of the measured depth."}, "values": {"host_band_gap_eV": 4.49, "stable_charges": [1, 0, -1], "further_charges_may_be_stable": true, "transition_levels": [{"charges": "+1/0", "above_valence_band_eV": 1.2, "below_conduction_band_eV": 3.28}, {"charges": "0/-1", "above_valence_band_eV": 1.92, "below_conduction_band_eV": 2.57}], "capture_of_a_carrier": {"charge_before": 0, "captures": "electron", "zero_phonon_line_eV": 2.57, "relaxation_energy_eV": 1.29, "mean_phonon_energy_meV": 45, "huang_rhys_factor": 28.4, "classical_barrier_to_nonradiative_capture_eV": 0.32, "emission_peak_if_radiative_eV": 1.28, "emission_width_at_300_K_eV": 0.68}}}}, "formation_energy_from_the_elements_in_mid_gap": {"about": "The guest comes from its element at 0 K, and any atom that it replaces returns to its own, so no compound limits their chemical potentials. The Fermi level is in the middle of HSE06's gap, and each method has its own lowest charge there. The elements have r²SCAN's structures and magnetic orders in each method, but for weak moments and moves worth under 0.05 eV, and any change that r²SCAN found in a larger supercell is added in each, unless the notes on HSE06 say otherwise. Unless it's noted otherwise, the r²SCAN and rev-vdW-DF2 values are VASP's, shifted by our DFT code's difference from it on single points in r²SCAN. The HSE06 value comes from the same code and supercells as its levels, with no dispersion forces. The rev-vdW-DF2 value comes from single points in VASP on r²SCAN's structures and spins, at each charge within 0.5 eV of the lowest in r²SCAN. HSE06's and rev-vdW-DF2's formation energies haven't been checked against measurements.", "r²SCAN": {"program": "VASP, shifted towards our DFT code", "charge": -1, "energy_eV": -0.04}, "HSE06": {"program": "our DFT code", "charge": -1, "energy_eV": 0.15, "by_charge_with_fermi_level_at_valence_band_top_eV": {"+1": 0.74, "0": 1.08, "−1": 1.68}}, "rev-vdW-DF2": {"program": "VASP, shifted towards our DFT code", "charge": -1, "energy_eV": -0.13}, "agreement": {"on_the_sign": "they disagree", "spread_eV": 0.28, "spread_as_percent_of_the_mean_size": 262}}, "explaining_quantities": {"about": "These are for the first supercell, and the charges that came out stable, except those whose energy is only an estimate. Each functional relaxes from the last one's structure, and stops once it's predicted to gain under 8 meV more (16 in r²SCAN, after its first step), so distances may be a few hundredths of an Å off its own minimum, or still the last one's. One k-point can split bonds that should be equal, by as much as 6% for a soft centre in a narrow gap, and so a splitting of that size doesn't show a real distortion. A guest's move off its site may be false too. Orbitals are Kohn–Sham ones at the supercell's one k-point, which misses the band edges, and count from that functional's own valence-band top with no correction for the cell's charge, so they aren't transition levels. The nearest atoms needn't all be bonded.", "host_band_edges_on_r²SCAN's_structure_with_the_mean_potentials_aligned": {"r²SCAN": {"valence_band_top_eV": 0.0, "conduction_band_bottom_eV": 1.76}, "HSE06": {"valence_band_top_eV": -0.96, "conduction_band_bottom_eV": 2.07}}, "host_static_permittivity_in_r²SCAN_principal_values": [9.4, 9.4, 13.0], "r²SCAN": {"moments_and_shares": "within VASP's atomic spheres", "nearest_atoms_of_the_replaced_atom_Å": {"O": [1.91, 1.91, 1.91, 1.95, 1.97]}, "by_charge": {"0": {"nearest_atoms_Å": {"O": [2.13, 2.13, 2.14, 2.14, 2.33]}, "guest_off_its_site_Å": 0.02, "largest_move_of_a_host_atom_Å": 0.34, "percent_of_the_trapped_carrier_on_the_guest": 3}, "-1": {"nearest_atoms_Å": {"O": [2.16, 2.16, 2.16, 2.21, 2.26]}, "guest_off_its_site_Å": 0.06, "largest_move_of_a_host_atom_Å": 0.35, "the_cell's_moment_μB": 0, "highest_filled_orbital": {"eV": 0.03, "percent_on_the_guest": 0}, "lowest_empty_orbital": {"eV": 2.94, "percent_on_the_guest": 0}}}}, "HSE06": {"moments_and_shares": "Hirshfeld's and Voronoi's, in our DFT code", "nearest_atoms_of_the_replaced_atom_Å": {"O": [1.91, 1.91, 1.91, 1.95, 1.97]}, "by_charge": {"+1": {"nearest_atoms_Å": {"O": [2.15, 2.18, 2.2, 2.24, 2.36]}, "guest_off_its_site_Å": 0.22, "largest_move_of_a_host_atom_Å": 0.84, "the_cell's_moment_μB": 0, "highest_filled_orbital": {"eV": 0.08, "percent_on_the_guest": 0}, "lowest_empty_orbital": {"eV": 4.11, "percent_on_the_guest": 1}}, "0": {"nearest_atoms_Å": {"O": [2.12, 2.13, 2.14, 2.14, 2.36]}, "guest_off_its_site_Å": 0.04, "largest_move_of_a_host_atom_Å": 0.35, "the_cell's_moment_μB": 1, "moment_on_the_guest_μB": 0.03, "highest_filled_orbital": {"eV": -0.05, "percent_on_the_guest": 0}, "lowest_empty_orbital": {"eV": 1.21, "percent_on_the_guest": 4}}, "-1": {"nearest_atoms_Å": {"O": [2.14, 2.15, 2.15, 2.19, 2.23]}, "guest_off_its_site_Å": 0.05, "largest_move_of_a_host_atom_Å": 0.32, "the_cell's_moment_μB": 0, "highest_filled_orbital": {"eV": 0.04, "percent_on_the_guest": 0}, "lowest_empty_orbital": {"eV": 4.26, "percent_on_the_guest": 1}}}}, "DD-RSH-CAM": {"moments_and_shares": "Hirshfeld's and Voronoi's, in our DFT code", "nearest_atoms_of_the_replaced_atom_Å": {"O": [1.91, 1.91, 1.91, 1.95, 1.96]}, "by_charge": {"+1": {"nearest_atoms_Å": {"O": [2.15, 2.18, 2.2, 2.23, 2.37]}, "guest_off_its_site_Å": 0.18, "largest_move_of_a_host_atom_Å": 0.82, "the_cell's_moment_μB": 0, "highest_filled_orbital": {"eV": 0.17, "percent_on_the_guest": 0}, "lowest_empty_orbital": {"eV": 5.6, "percent_on_the_guest": 1}}, "0": {"nearest_atoms_Å": {"O": [2.11, 2.14, 2.14, 2.14, 2.41]}, "guest_off_its_site_Å": 0.07, "largest_move_of_a_host_atom_Å": 0.38, "the_cell's_moment_μB": 1, "moment_on_the_guest_μB": 0.03, "highest_filled_orbital": {"eV": 0.04, "percent_on_the_guest": 0}, "lowest_empty_orbital": {"eV": 3.78, "percent_on_the_guest": 5}}, "-1": {"nearest_atoms_Å": {"O": [2.15, 2.15, 2.15, 2.18, 2.23]}, "guest_off_its_site_Å": 0.03, "largest_move_of_a_host_atom_Å": 0.3, "the_cell's_moment_μB": 0, "highest_filled_orbital": {"eV": 0.13, "percent_on_the_guest": 1}, "lowest_empty_orbital": {"eV": 5.73, "percent_on_the_guest": 1}}}}}, "structure": {"host": {"relaxed_in": "r²SCAN", "relaxed_by": "our DFT code", "cell": {"a": 3.311, "c": 25.765}, "sites": [["Zn", "3a", 0, 0, 0], ["In", "3a", 0, 0, 0.2157], ["Ga", "3a", 0, 0, 0.4317], ["O", "3a", 0, 0, 0.0977], ["O", "3a", 0, 0, 0.3553], ["O", "3a", 0, 0, 0.5074], ["O", "3a", 0, 0, 0.9235]], "starting_structure": "a calculated one from the Materials Project"}, "defect_in_r²SCAN": {"supercell_vectors_Å": [[-4.966, -8.601, 0.0], [4.966, -8.601, 0.0], [-1.655, -4.779, 8.588]], "the_16_nearest_atoms_from_the_guest_by_charge_Å": {"0": [["O", 0.01, 0.0, 2.13], ["O", -1.84, 1.07, -0.15], ["O", 0.0, -2.13, -0.16], ["O", 1.84, 1.07, -0.17], ["O", -0.01, 0.01, -2.33], ["Zn", 0.0, -2.04, -2.53], ["Zn", 1.77, 1.03, -2.53], ["Zn", -1.78, 1.03, -2.55], ["Ga", 1.67, -2.9, -0.02], ["Ga", -1.67, -2.9, -0.01], ["Ga", 3.35, 0.01, -0.02], ["Ga", -3.35, 0.01, -0.02], ["Ga", 1.67, 2.9, -0.01], ["Ga", -1.68, 2.9, -0.02], ["In", -1.66, 0.97, 3.05], ["In", 0.0, -1.91, 3.08]], "-1": [["O", -1.87, 1.08, 0.02], ["O", 0.0, -2.16, 0.0], ["O", 1.87, 1.09, -0.02], ["O", 0.01, 0.0, 2.21], ["O", -0.01, 0.01, -2.26], ["Zn", 1.69, 0.98, -2.45], ["Zn", -0.01, -1.95, -2.46], ["Zn", -1.7, 0.98, -2.46], ["Ga", 1.68, -2.9, 0.06], ["Ga", 3.35, 0.0, 0.06], ["Ga", -3.35, 0.01, 0.06], ["Ga", -1.68, 2.91, 0.06], ["Ga", -1.67, -2.91, 0.08], ["Ga", 1.69, 2.91, 0.08], ["In", -1.66, 0.96, 3.1], ["In", 0.0, -1.91, 3.11]]}}}, "notes": {"on all the methods": ["Charges from +1 to −1 were calculated, in a supercell of 63 atoms whose images lie 9.9 Å apart. There, at one mean-value k-point, away from Γ, VASP relaxed 33 defect structures with PBEsol, and then, with r²SCAN, the best at each charge that the defect held. A relaxation stops, often at its first step in the second functional, once it is predicted to gain under 4 meV more in the first or 8 meV in the second (16 after its first step), and that gain is counted. One that runs out of steps may have up to 50 meV left. The size correction (after Kumagai and Oba) uses a static permittivity of 9.4 to 13.0 by axis. Of the structures in PBEsol, 4 began from random distortions, at a charge of −1. Where PBEsol left other forms near the best there, the lowest few were relaxed in r²SCAN too. Next, one in PBEsol began from the best structure of a nearby charge. Last, at +1, 13 in PBEsol began with two of the host's O atoms joined, which led to a lower state at a charge of +1. That stage, with its finds carried to nearby charges, lowered the first supercell's own state by 0.61 eV at +1.", "Only the nearest neighbours are listed, so longer bonds may be left out.", "Every value leaves out spin–orbit coupling, which in r²SCAN narrows the host's gap by 0.02 eV (1%).", "The host was relaxed with its symmetry kept. On a coarser k-mesh that both codes took, VASP's gap with the supercell's PAW files differs from our DFT code's in HSE06 by −0.051 eV (−1.7%), and in DD-RSH-CAM by −0.065 eV (−1.5%). The conduction-band bottom is set by our DFT code's gap, so depths below it from VASP's cells would change by as much against VASP's own.", "DD-RSH-CAM's share of exact exchange comes from the electronic permittivity in r²SCAN, and wasn't made self-consistent. Fitted to the screening in the random-phase approximation on r²SCAN's bands, its inverse range is 1.45 Å⁻¹.", "The search can still miss a lower structure. In 91 settled defects of a random sample, twelve further random starting structures at each charge that they held lowered the least energy at some Fermi level by over 0.1 eV in 11, in r²SCAN's first supercell. The median of those falls was 0.4 eV (17% of the gap), and the largest 1.9 eV. Counting unstable charges too, 27 of 424 states fell by over 0.1 eV. This record's values include no such further random structures.", "To scale any error here, 0.1 eV is 3.3% of this crystal's gap in HSE06. The tests and other runs of ours that the methods' notes cite mostly used earlier builds of the programs."], "on r²SCAN": ["Aligned by the mean electrostatic potential, HSE06's valence-band top lies 0.96 eV below r²SCAN's, and its conduction-band bottom 0.32 eV above r²SCAN's, whose gap is 1.76 eV with the supercell's settings. Unless it is said below, a deep level stays put while those edges move, so its depth changes by that edge's shift.", "With r²SCAN, VASP also relaxed the states that are stable or nearly so in a larger supercell, of 175 atoms whose images lie 12.8 Å apart, and corrected them likewise. That changed their energies by +0.05 eV at +1, −0.09 eV at 0 with the hole trapped, −0.06 eV at 0 with the hole trapped in another way and −0.12 eV at −1. The results include those changes, while the structures and the relaxation that follows a capture are the first cell's. Any other charge takes the change of the nearest one that was repeated without a trapped carrier. Counting from the valence-band top, the first cell alone gave (0/−1) at 0.89 eV. A still larger cell might move the formation energy by up to as much again, either way.", "At the level (0/−1) the hole is localised on a single O (one with 1 Ca and 3 Zn neighbours). Its energy is taken from the orbital that it empties, in the distorted cell with that orbital filled, since r²SCAN would spread it out, and moves with the valence-band top from r²SCAN to HSE06. It isn't known whether the defect can turn positive, since no starting structure put a second hole into the first one's distortion.", "At a charge of −1, it has 5 O at 2.16 to 2.26 Å, where Ga had 5 O at 1.91 to 1.97 Å. At a charge of 0 the defect has the localised hole. 70% of its orbital is on one O. The O's 3 bonds to Zn, of 1.96 Å, lengthen by 0.10 Å, and its bond to Ca, of 2.26 Å, lengthens by 0.07 Å.", "At a charge of +1 it or the atoms near it can rearrange, but the best such structure that was found misses being stable by 0.14 eV where it comes nearest: it has 5 O at 2.16 to 2.36 Å, where Ga had 5 O at 1.91 to 1.97 Å, and 2 O atoms have moved 0.7 to 0.8 Å off their sites, and two O have formed a bond of 1.54 Å.", "These energies put the crystal 22 meV per atom above its competing phases of other formulas, which is within the functional's error, so it is taken as level with them, which narrows the chemical potentials' range or fixes them.", "At a charge of 0 the defect can capture an electron from the conduction-band bottom, which frees 2.16 eV. The atoms then move, by 2.3 amu^½ Å in mass-weighted distance, and give 0.82 eV to phonons, so the emission peaks at 1.35 eV. Of that relaxation, 0.34 eV is the correction for the cell's size, mostly for the ions' polarisation beyond it. The motion and its forces are only those within the cell. By the forces that set off that motion, the phonons' mean energy is 49 meV, and so the Huang–Rhys factor is 17. That makes the band 0.47 eV wide at half its height in the cold, and 0.55 eV at 300 K. The two states' parabolas cross 0.56 eV up, which is the classical barrier to capture without light. Any error in HSE06's gap passes into these energies. Stiff modes rule the phonons' mean energy, so the Huang–Rhys factor is a lower bound. In our tests of an earlier version of this method in GaN, emission peaks were 0.15 to 0.9 eV too low, or 4 to 26% of its gap.", "By this method a hole also traps itself in the perfect crystal, by perhaps 0.25 eV, so no more than the rest of its depth binds it to the defect.", "O₂ is taken as no richer than at 1000 K and 1 bar, and all else is at 0 K.", "The supercell's shape and volume were held, and the strain around this Ca reaches its images, so the formation energies may be too high or too low.", "HSE06 often makes so wide a gap too narrow, by a few tenths of an eV or, in the widest, by over 2 eV, so levels may lie further from one edge or both than is given, and one just inside the true gap may be missed. The edges' error also passes into the formation energies of charged states, and of those with a shallow or localised carrier.", "The chemical potentials rest on energies at 0 K in r²SCAN, by our DFT code, of the elements, the host and any competing phases, each relaxed within its symmetry and searched for lower magnetic states in small cells. Those phases were picked from lists of known and predicted crystals by earlier calculations and learned potentials' estimates, so one may have been missed. Unmeasured cells that seem to be only the host with a little of the guest weren't counted.", "The potentials depend on a compound of which our lists have no measured structure. If it isn't really so stable, the defect would usually cost less."], "on HSE06": ["Our DFT code then relaxed the perfect cell and three of the defect's structures in HSE06, on the same lattice. The perfect cell's atoms moved by up to 0.01 Å, which gained 0.02 eV, and the defect's structures were given the same moves beforehand. The valence-band top and the gap of 3.06 eV are HSE06's by our DFT code for the crystal's own cell, whose atoms were relaxed likewise, but on a k-mesh and with its symmetry kept. That widened the gap by 0.03 eV.", "At each structure's end our DFT code searched for a lower electronic state, with the net spin free. The atoms were held in that search, so it can miss a state that is lower only once they have moved. For the states that count it found none more than 0.03 eV lower.", "With r²SCAN, VASP also relaxed the states that are stable or nearly so in a larger supercell, of 175 atoms whose images lie 12.8 Å apart, and corrected them likewise. That changed their energies by +0.05 eV at +1, −0.09 eV at 0 and −0.12 eV at −1. HSE06 wasn't run in that cell, and its energies at those charges are given the same changes. Any other charge takes the change of the nearest one that was repeated without a trapped carrier. Where its own hole is spread and not trapped, that state takes the change of the one without it.", "Counting from the valence-band top, the study from r²SCAN's energies, in HSE06's gap of 3.03 eV on r²SCAN's structure, has (0/−1) at 0.86 eV. That study's energy at a charge of 0 isn't plain r²SCAN's, whose self-interaction tends to spread a carrier. The trapped hole's energy is taken from its orbital, as calculated in the same structure without that carrier.", "At a charge of −1, it has 5 O at 2.14 to 2.23 Å, where Ga had 5 O at 1.91 to 1.97 Å. At a charge of 0, with one unpaired electron and 77% of the atoms' spin on one O, it has 5 O at 2.12 to 2.36 Å, where Ga had 5 O at 1.91 to 1.97 Å. At a charge of +1, it has 5 O at 2.15 to 2.36 Å, where Ga had 5 O at 1.91 to 1.97 Å, and 2 O atoms have moved 0.7 to 0.8 Å off their sites, and two O have formed a bond of 1.48 Å.", "The defect's own relaxation in HSE06 gained 0.08 eV at +1, 0.03 eV at 0 and 0.04 eV at −1. With self-interaction taken out, the study in r²SCAN traps a hole 0.86 eV from the valence-band top, at a charge of 0. Methods can differ by half an eV or more on such a carrier, even on one structure.", "Of that relaxation, 0.34 eV is the correction for the cell's size, mostly for the ions' polarisation beyond it. The motion and its forces are only those within the cell. By the forces that set off that motion, the phonons' mean energy is 47 meV, and so the Huang–Rhys factor is 21. That makes the band 0.50 eV wide at half its height in the cold, and 0.59 eV at 300 K. The two states' parabolas cross 0.58 eV up, which is the classical barrier to capture without light. Any error in HSE06's gap passes into these energies. Stiff modes rule the phonons' mean energy, so the Huang–Rhys factor is a lower bound. This hybrid's light, as it's calculated here, wasn't checked against measurement.", "No starting structure put a second hole into the first one's distortion, so a state with two may lie lower than any here, which would deepen its level or add one.", "In the study in r²SCAN, the last hole at a charge of +1 is bound hardly more deeply, if at all, than one that traps itself in the perfect crystal, which gains perhaps 0.25 eV with its self-interaction avoided. So it may belong or pass to the host, and that charge may not be stable. HSE06 often makes so wide a gap too narrow, by a few tenths of an eV or, in the widest, by over 2 eV, so levels may lie further from one edge or both than is given, and one just inside the true gap may be missed.", "The search can miss holes that are trapped on separate anions, and the hybrid was given a further start for them only where its notes say so, on one choice of atoms. So a state with several holes may lie lower than any here, by some tenths of an eV or more, which would move or add levels on the valence band's side.", "This Ca has no valence electron left to give once the defect's charge is −1, so at +1 the further holes are on the host's atoms."], "on DD-RSH-CAM": ["Our DFT code then relaxed the perfect cell and four of the defect's structures in DD-RSH-CAM, on the same lattice. The perfect cell's atoms moved by up to 0.02 Å, which gained 0.06 eV, and the defect's structures were given the same moves beforehand. The valence-band top and the gap of 4.49 eV are DD-RSH-CAM's by our DFT code for the crystal's own cell, whose atoms were relaxed likewise, but on a k-mesh and with its symmetry kept. That widened the gap by 0.06 eV. DD-RSH-CAM's share of exact exchange falls from 100% at short range to 24% at long range, which is the inverse of the crystal's electronic permittivity, and is half way between at 0.3 Å.", "At each structure's end our DFT code searched for a lower electronic state, with the net spin free. The atoms were held in that search, so it can miss a state that is lower only once they have moved. For the states that count it found none more than 0.03 eV lower.", "At a charge of +1 the defect was also relaxed from this hybrid's state at a charge of 0, with a further hole put on another O nearby, which gave no clearly lower state with that hole trapped.", "With r²SCAN, VASP also relaxed the states that are stable or nearly so in a larger supercell, of 175 atoms whose images lie 12.8 Å apart, and corrected them likewise. That changed their energies by +0.05 eV at +1, −0.09 eV at 0 and −0.12 eV at −1. DD-RSH-CAM wasn't run in that cell, and its energies at those charges are given the same changes. Any other charge takes the change of the nearest one that was repeated without a trapped carrier. Where its own hole is spread and not trapped, that state takes the change of the one without it.", "As the Fermi level rises through the gap, the defect's charge goes from +1 to 0, then −1. (+1/0) lies 1.20 eV above the valence-band top and 3.28 eV below the conduction-band bottom. (0/−1) lies 1.92 eV above the valence-band top and 2.57 eV below the conduction-band bottom.", "Counting from the valence-band top, the study from r²SCAN's energies, in HSE06's gap of 3.0 eV, has (0/−1) at 0.86 eV. That puts (0/−1) 2.16 eV below HSE06's conduction-band bottom. That study's energy at a charge of 0 isn't plain r²SCAN's, whose self-interaction tends to spread a carrier. The trapped hole's energy is taken from its orbital, as calculated in the same structure without that carrier.", "At a charge of −1, it has 5 O at 2.15 to 2.23 Å, where Ga had 5 O at 1.91 to 1.96 Å. At a charge of 0, with one unpaired electron and 87% of the atoms' spin on one O, it has 5 O at 2.11 to 2.41 Å, where Ga had 5 O at 1.91 to 1.96 Å. At a charge of +1, it has 5 O at 2.15 to 2.37 Å, where Ga had 5 O at 1.91 to 1.96 Å, and 2 O atoms have moved 0.7 to 0.8 Å off their sites, and two O have formed a bond of 1.47 Å.", "The defect's own relaxation in DD-RSH-CAM gained 0.15 eV at +1, 0.08 eV at 0 and 0.03 eV at −1. With self-interaction taken out, the study in r²SCAN traps a hole 0.86 eV from the valence-band top, at a charge of 0. Methods can differ by half an eV or more on such a carrier, even on one structure.", "At a charge of 0 the defect can capture an electron from the conduction-band bottom, which frees 2.57 eV. The atoms then move, by 2.8 amu^½ Å in mass-weighted distance, and give 1.29 eV to phonons, so the emission peaks at 1.28 eV. Of that relaxation, 0.34 eV is the correction for the cell's size, mostly for the ions' polarisation beyond it. The motion and its forces are only those within the cell. By the forces that set off that motion, the phonons' mean energy is 45 meV, and so the Huang–Rhys factor is 28. That makes the band 0.57 eV wide at half its height in the cold, and 0.68 eV at 300 K. The two states' parabolas cross 0.32 eV up, which is the classical barrier to capture without light. Any error in DD-RSH-CAM's gap passes into these energies. Stiff modes rule the phonons' mean energy, so the Huang–Rhys factor is a lower bound. This hybrid's light, as it's calculated here, wasn't checked against measurement.", "In the study in r²SCAN, the last hole at a charge of +1 is bound hardly more deeply, if at all, than one that traps itself in the perfect crystal, which gains perhaps 0.25 eV with its self-interaction avoided. So it may belong or pass to the host, and that charge may not be stable. In our tests on oxides of Zn, Cd or main-group metals, DD-RSH-CAM's gap was usually wider than the measured one, in nine of them by 0.7 eV on average. So this gap may be too wide, and levels may lie nearer one edge or both than is given.", "The search can miss holes that are trapped on separate anions, and the hybrid was given a further start for them only where its notes say so, on one choice of atoms. So a state with several holes may lie lower than any here, by some tenths of an eV or more, which would move or add levels on the valence band's side.", "This Ca has no valence electron left to give once the defect's charge is −1, so at +1 the further holes are on the host's atoms."]}, "run_times": ["HSE06 single point, with a search for lower states, in our DFT code (63 atoms): 171 s on 8 vCPUs (AMD EPYC).", "HSE06 relaxation, with a search for lower states, in our DFT code, 2 runs (63 atoms): 124 to 434 s each on 8 vCPUs (AMD EPYC, Intel Xeon).", "HSE06 band edges of the host in our DFT code (7 atoms): 11 s on 16 vCPUs (AMD EPYC).", "HSE06 relaxation of the host's own cell in our DFT code (7 atoms): 36 s on 8 vCPUs (AMD EPYC).", "HSE06 band edges of the host in our DFT code (7 atoms): 19 s on 8 vCPUs (AMD EPYC).", "HSE06 relaxation, with a search for lower states, in our DFT code, 2 runs (63 atoms): 16 to 36 s each on one H200.", "DD-RSH-CAM single point, with a search for lower states, in our DFT code (63 atoms): 296 s on 8 vCPUs (AMD EPYC).", "DD-RSH-CAM relaxation, with a search for lower states, in our DFT code, 3 runs (63 atoms): 214 to 6,933 s each on 8 vCPUs (AMD EPYC, Intel Xeon).", "DD-RSH-CAM band edges of the host in our DFT code (7 atoms): 19 s on 16 vCPUs (AMD EPYC).", "DD-RSH-CAM relaxation of the host's own cell in our DFT code (7 atoms): 60 s on 8 vCPUs (AMD EPYC).", "DD-RSH-CAM band edges of the host in our DFT code (7 atoms): 63 s on 8 vCPUs (Intel Xeon).", "DD-RSH-CAM relaxation, with a search for lower states, in our DFT code (63 atoms): 22 s on one H200.", "DD-RSH-CAM relaxation, with a search for lower states, in our DFT code (63 atoms): 59 s on one H100.", "HSE06 single point, with a search for lower states, in our DFT code (63 atoms): 10 s on one H200.", "DD-RSH-CAM single point, with a search for lower states, in our DFT code (63 atoms): 21 s on one H100.", "HSE06 single point of a reference in our DFT code, 2 runs (1 to 4 atoms): 13 to 37 s each on 8 vCPUs (AMD EPYC).", "r²SCAN single point, with a search for lower states, in our DFT code, 3 runs (63 atoms): 29 to 40 s each on 8 vCPUs (AMD EPYC).", "r²SCAN single point of a reference in our DFT code, 2 runs (1 to 4 atoms): 3 to 4 s each on 8 vCPUs (AMD EPYC)."]}